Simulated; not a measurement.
{"series": "Core levels of the products of the adsorption of ZrCp(NMe2)3 on hydroxylated crystalline oxides", "what_changes": "the oxide", "about": "These values are gathered from the members' own records, and the series may have further members that aren't given here. A pair of members is compared in the methods that have both. The methods disagree on it if two put it in opposite orders, each by more than any stated margin, and it's otherwise too close to tell if one is within that margin. Signs are counted likewise. A percentage is null where the mean size is within the margin. Agreement between methods doesn't show that they're right.", "quantities": [{"quantity": "Zr 3d5/2 binding energy from the clean face's vacuum level, in eV", "methods_and_checks": ["Plane-wave PAW DFT in VASP 6.6.1, as the difference of total energies with and without a core hole, corrected on a surface for the hole's periodic images. Each functional takes the same structure, which r²SCAN+rVV10 in our DFT code relaxed, mostly from a learned potential's proposal. Each element's binding energies are tied to one measured line, so the functionals' agreement on their size shows little, and it's their changes between members that test them. The runs have a frozen core, and on our test molecules r²SCAN's 2p shifts of Al, Si, P and S were on average 6 to 7% larger than all-electron PySCF's, by up to 0.6 eV, and some metals' were off by as large a share or more. A small shift whose initial- and final-state parts nearly cancel can be off by a larger one. A member with unlike atoms of an element gives the sort that its note names. Unless the quantity names an element, that atom can be of another element from one member to the next, as the one that binds comes first. Outside metals each face has its own zero, its vacuum level, so a change of binding energy between faces includes that of their potentials, and spectra wouldn't show it as it stands. Members can differ in their site and coverage, and their own records have the known errors."], "members": [{"member": "α-cristobalite SiO₂(101) with 4.9 single silanols per nm²", "note": "3d5/2 of Zr in C11H24N3Zr, bonded to 3 N and 5 C, and to O of the surface; its sort is unchecked against measurements", "r²SCAN": 186.46, "HSE06": 186.41, "PBEsol": 186.14}, {"member": "hydroxylated anatase TiO₂(001), with 4.7 terminal OH per nm²", "note": "3d5/2 of Zr in C11H24N3Zr, bonded to 3 N and 5 C, and to O of the surface; its sort is unchecked against measurements", "r²SCAN": 185.93, "HSE06": 185.87, "PBEsol": 185.62}], "agreement": {"margin": 0.1, "all methods": {"on_each_member's_sign": {"agree": 2, "disagree": 0}, "on_each_pair's_order": {"agree": 1, "disagree": 0}}, "HSE06 against r²SCAN": {"on_each_member's_sign": {"agree": 2, "disagree": 0}, "on_each_pair's_order": {"agree": 1, "disagree": 0}, "mean_difference": -0.055, "mean_absolute_difference_as_percent_of_the_mean_size": 0.0, "mean_absolute_difference_in_changes_between_members_as_percent_of_their_mean_size": 1.9}, "PBEsol against r²SCAN": {"on_each_member's_sign": {"agree": 2, "disagree": 0}, "on_each_pair's_order": {"agree": 1, "disagree": 0}, "mean_difference": -0.315, "mean_absolute_difference_as_percent_of_the_mean_size": 0.2, "mean_absolute_difference_in_changes_between_members_as_percent_of_their_mean_size": 1.9}}}, {"quantity": "shift from free ZrCp(NMe2)3's Zr bonded to 3 N and 5 C, in eV", "methods_and_checks": ["Plane-wave PAW DFT in VASP 6.6.1, as the difference of total energies with and without a core hole, corrected on a surface for the hole's periodic images. Each functional takes the same structure, which r²SCAN+rVV10 in our DFT code relaxed, mostly from a learned potential's proposal. Each element's binding energies are tied to one measured line, so the functionals' agreement on their size shows little, and it's their changes between members that test them. The runs have a frozen core, and on our test molecules r²SCAN's 2p shifts of Al, Si, P and S were on average 6 to 7% larger than all-electron PySCF's, by up to 0.6 eV, and some metals' were off by as large a share or more. A small shift whose initial- and final-state parts nearly cancel can be off by a larger one. A member with unlike atoms of an element gives the sort that its note names. Unless the quantity names an element, that atom can be of another element from one member to the next, as the one that binds comes first. Outside metals each face has its own zero, its vacuum level, so a change of binding energy between faces includes that of their potentials, and spectra wouldn't show it as it stands. Members can differ in their site and coverage, and their own records have the known errors."], "members": [{"member": "α-cristobalite SiO₂(101) with 4.9 single silanols per nm²", "note": "3d5/2 of Zr in C11H24N3Zr, bonded to 3 N and 5 C, and to O of the surface; counted from free ZrCp(NMe2)3's Zr bonded to 3 N and 5 C; its sort is unchecked against measurements", "r²SCAN": 1.0, "HSE06": 1.01, "PBEsol": 0.95}, {"member": "hydroxylated anatase TiO₂(001), with 4.7 terminal OH per nm²", "note": "3d5/2 of Zr in C11H24N3Zr, bonded to 3 N and 5 C, and to O of the surface; counted from free ZrCp(NMe2)3's Zr bonded to 3 N and 5 C; its sort is unchecked against measurements", "r²SCAN": 0.47, "HSE06": 0.47, "PBEsol": 0.43}], "agreement": {"margin": 0.1, "all methods": {"on_each_member's_sign": {"agree": 2, "disagree": 0}, "on_each_pair's_order": {"agree": 1, "disagree": 0}}, "HSE06 against r²SCAN": {"on_each_member's_sign": {"agree": 2, "disagree": 0}, "on_each_pair's_order": {"agree": 1, "disagree": 0}, "mean_difference": 0.005, "mean_absolute_difference_as_percent_of_the_mean_size": 0.7, "mean_absolute_difference_in_changes_between_members_as_percent_of_their_mean_size": 1.9}, "PBEsol against r²SCAN": {"on_each_member's_sign": {"agree": 2, "disagree": 0}, "on_each_pair's_order": {"agree": 1, "disagree": 0}, "mean_difference": -0.045, "mean_absolute_difference_as_percent_of_the_mean_size": 6.1, "mean_absolute_difference_in_changes_between_members_as_percent_of_their_mean_size": 1.9}}}, {"quantity": "N 1s binding energy from the clean face's vacuum level, in eV", "methods_and_checks": ["Plane-wave PAW DFT in VASP 6.6.1, as the difference of total energies with and without a core hole, corrected on a surface for the hole's periodic images. Each functional takes the same structure, which r²SCAN+rVV10 in our DFT code relaxed, mostly from a learned potential's proposal. Each element's binding energies are tied to one measured line, so the functionals' agreement on their size shows little, and it's their changes between members that test them. The runs have a frozen core, and on our test molecules r²SCAN's 2p shifts of Al, Si, P and S were on average 6 to 7% larger than all-electron PySCF's, by up to 0.6 eV, and some metals' were off by as large a share or more. A small shift whose initial- and final-state parts nearly cancel can be off by a larger one. A member with unlike atoms of an element gives the sort that its note names. Unless the quantity names an element, that atom can be of another element from one member to the next, as the one that binds comes first. Outside metals each face has its own zero, its vacuum level, so a change of binding energy between faces includes that of their potentials, and spectra wouldn't show it as it stands. Members can differ in their site and coverage, and their own records have the known errors."], "members": [{"member": "α-cristobalite SiO₂(101) with 4.9 single silanols per nm²", "note": "1s of N in C11H24N3Zr, bonded to H, 2 C and Zr; its sort is unchecked against measurements", "r²SCAN": 405.36, "HSE06": 405.43, "PBEsol": 405.39}, {"member": "hydroxylated anatase TiO₂(001), with 4.7 terminal OH per nm²", "note": "1s of N in C11H24N3Zr, bonded to H, 2 C and Zr; its sort is unchecked against measurements", "r²SCAN": 405.09, "HSE06": 405.17, "PBEsol": 405.1}], "agreement": {"margin": 0.1, "all methods": {"on_each_member's_sign": {"agree": 2, "disagree": 0}, "on_each_pair's_order": {"agree": 1, "disagree": 0}}, "HSE06 against r²SCAN": {"on_each_member's_sign": {"agree": 2, "disagree": 0}, "on_each_pair's_order": {"agree": 1, "disagree": 0}, "mean_difference": 0.075, "mean_absolute_difference_as_percent_of_the_mean_size": 0.0, "mean_absolute_difference_in_changes_between_members_as_percent_of_their_mean_size": 3.7}, "PBEsol against r²SCAN": {"on_each_member's_sign": {"agree": 2, "disagree": 0}, "on_each_pair's_order": {"agree": 1, "disagree": 0}, "mean_difference": 0.02, "mean_absolute_difference_as_percent_of_the_mean_size": 0.0, "mean_absolute_difference_in_changes_between_members_as_percent_of_their_mean_size": 7.4}}}, {"quantity": "shift from free ZrCp(NMe2)3's N bonded to 2 C and Zr, in eV", "methods_and_checks": ["Plane-wave PAW DFT in VASP 6.6.1, as the difference of total energies with and without a core hole, corrected on a surface for the hole's periodic images. Each functional takes the same structure, which r²SCAN+rVV10 in our DFT code relaxed, mostly from a learned potential's proposal. Each element's binding energies are tied to one measured line, so the functionals' agreement on their size shows little, and it's their changes between members that test them. The runs have a frozen core, and on our test molecules r²SCAN's 2p shifts of Al, Si, P and S were on average 6 to 7% larger than all-electron PySCF's, by up to 0.6 eV, and some metals' were off by as large a share or more. A small shift whose initial- and final-state parts nearly cancel can be off by a larger one. A member with unlike atoms of an element gives the sort that its note names. Unless the quantity names an element, that atom can be of another element from one member to the next, as the one that binds comes first. Outside metals each face has its own zero, its vacuum level, so a change of binding energy between faces includes that of their potentials, and spectra wouldn't show it as it stands. Members can differ in their site and coverage, and their own records have the known errors."], "members": [{"member": "α-cristobalite SiO₂(101) with 4.9 single silanols per nm²", "note": "1s of N in C11H24N3Zr, bonded to H, 2 C and Zr; counted from free ZrCp(NMe2)3's N bonded to 2 C and Zr (the mean of 3 such atoms, at 402.79 eV in r²SCAN, which lie from 402.59 to 402.92); its sort is unchecked against measurements", "r²SCAN": 2.57, "HSE06": 2.62, "PBEsol": 2.4}, {"member": "hydroxylated anatase TiO₂(001), with 4.7 terminal OH per nm²", "note": "1s of N in C11H24N3Zr, bonded to H, 2 C and Zr; counted from free ZrCp(NMe2)3's N bonded to 2 C and Zr (the mean of 3 such atoms, at 402.79 eV in r²SCAN, which lie from 402.59 to 402.92); its sort is unchecked against measurements", "r²SCAN": 2.3, "HSE06": 2.36, "PBEsol": 2.11}], "agreement": {"margin": 0.1, "all methods": {"on_each_member's_sign": {"agree": 2, "disagree": 0}, "on_each_pair's_order": {"agree": 1, "disagree": 0}}, "HSE06 against r²SCAN": {"on_each_member's_sign": {"agree": 2, "disagree": 0}, "on_each_pair's_order": {"agree": 1, "disagree": 0}, "mean_difference": 0.055, "mean_absolute_difference_as_percent_of_the_mean_size": 2.3, "mean_absolute_difference_in_changes_between_members_as_percent_of_their_mean_size": 3.7}, "PBEsol against r²SCAN": {"on_each_member's_sign": {"agree": 2, "disagree": 0}, "on_each_pair's_order": {"agree": 1, "disagree": 0}, "mean_difference": -0.18, "mean_absolute_difference_as_percent_of_the_mean_size": 7.4, "mean_absolute_difference_in_changes_between_members_as_percent_of_their_mean_size": 7.4}}}, {"quantity": "C 1s binding energy from the clean face's vacuum level, in eV", "methods_and_checks": ["Plane-wave PAW DFT in VASP 6.6.1, as the difference of total energies with and without a core hole, corrected on a surface for the hole's periodic images. Each functional takes the same structure, which r²SCAN+rVV10 in our DFT code relaxed, mostly from a learned potential's proposal. Each element's binding energies are tied to one measured line, so the functionals' agreement on their size shows little, and it's their changes between members that test them. The runs have a frozen core, and on our test molecules r²SCAN's 2p shifts of Al, Si, P and S were on average 6 to 7% larger than all-electron PySCF's, by up to 0.6 eV, and some metals' were off by as large a share or more. A small shift whose initial- and final-state parts nearly cancel can be off by a larger one. A member with unlike atoms of an element gives the sort that its note names. Unless the quantity names an element, that atom can be of another element from one member to the next, as the one that binds comes first. Outside metals each face has its own zero, its vacuum level, so a change of binding energy between faces includes that of their potentials, and spectra wouldn't show it as it stands. Members can differ in their site and coverage, and their own records have the known errors."], "members": [{"member": "α-cristobalite SiO₂(101) with 4.9 single silanols per nm²", "note": "1s of C in C11H24N3Zr, bonded to 3 H and N; its sort is unchecked against measurements", "r²SCAN": 291.1, "HSE06": 291.13, "PBEsol": 291.01}, {"member": "hydroxylated anatase TiO₂(001), with 4.7 terminal OH per nm²", "note": "1s of C in C11H24N3Zr, bonded to 3 H and N; its sort is unchecked against measurements", "r²SCAN": 290.66, "HSE06": 290.67, "PBEsol": 290.64}], "agreement": {"margin": 0.1, "all methods": {"on_each_member's_sign": {"agree": 2, "disagree": 0}, "on_each_pair's_order": {"agree": 1, "disagree": 0}}, "HSE06 against r²SCAN": {"on_each_member's_sign": {"agree": 2, "disagree": 0}, "on_each_pair's_order": {"agree": 1, "disagree": 0}, "mean_difference": 0.02, "mean_absolute_difference_as_percent_of_the_mean_size": 0.0, "mean_absolute_difference_in_changes_between_members_as_percent_of_their_mean_size": 4.5}, "PBEsol against r²SCAN": {"on_each_member's_sign": {"agree": 2, "disagree": 0}, "on_each_pair's_order": {"agree": 1, "disagree": 0}, "mean_difference": -0.055, "mean_absolute_difference_as_percent_of_the_mean_size": 0.0, "mean_absolute_difference_in_changes_between_members_as_percent_of_their_mean_size": 15.9}}}, {"quantity": "shift from free ZrCp(NMe2)3's C bonded to 3 H and N, in eV", "methods_and_checks": ["Plane-wave PAW DFT in VASP 6.6.1, as the difference of total energies with and without a core hole, corrected on a surface for the hole's periodic images. Each functional takes the same structure, which r²SCAN+rVV10 in our DFT code relaxed, mostly from a learned potential's proposal. Each element's binding energies are tied to one measured line, so the functionals' agreement on their size shows little, and it's their changes between members that test them. The runs have a frozen core, and on our test molecules r²SCAN's 2p shifts of Al, Si, P and S were on average 6 to 7% larger than all-electron PySCF's, by up to 0.6 eV, and some metals' were off by as large a share or more. A small shift whose initial- and final-state parts nearly cancel can be off by a larger one. A member with unlike atoms of an element gives the sort that its note names. Unless the quantity names an element, that atom can be of another element from one member to the next, as the one that binds comes first. Outside metals each face has its own zero, its vacuum level, so a change of binding energy between faces includes that of their potentials, and spectra wouldn't show it as it stands. Members can differ in their site and coverage, and their own records have the known errors."], "members": [{"member": "α-cristobalite SiO₂(101) with 4.9 single silanols per nm²", "note": "1s of C in C11H24N3Zr, bonded to 3 H and N; counted from free ZrCp(NMe2)3's C bonded to 3 H and N; its sort is unchecked against measurements", "r²SCAN": 0.29, "HSE06": 0.32, "PBEsol": 0.21}, {"member": "hydroxylated anatase TiO₂(001), with 4.7 terminal OH per nm²", "note": "1s of C in C11H24N3Zr, bonded to 3 H and N; counted from free ZrCp(NMe2)3's C bonded to 3 H and N; its sort is unchecked against measurements", "r²SCAN": -0.15, "HSE06": -0.14, "PBEsol": -0.17}], "agreement": {"margin": 0.1, "all methods": {"on_each_member's_sign": {"agree": 2, "disagree": 0}, "on_each_pair's_order": {"agree": 1, "disagree": 0}}, "HSE06 against r²SCAN": {"on_each_member's_sign": {"agree": 2, "disagree": 0}, "on_each_pair's_order": {"agree": 1, "disagree": 0}, "mean_difference": 0.02, "mean_absolute_difference_as_percent_of_the_mean_size": 9.1, "mean_absolute_difference_in_changes_between_members_as_percent_of_their_mean_size": 4.5}, "PBEsol against r²SCAN": {"on_each_member's_sign": {"agree": 2, "disagree": 0}, "on_each_pair's_order": {"agree": 1, "disagree": 0}, "mean_difference": -0.05, "mean_absolute_difference_as_percent_of_the_mean_size": 22.7, "mean_absolute_difference_in_changes_between_members_as_percent_of_their_mean_size": 13.6}}}, {"quantity": "shift from free ZrCp(NMe2)3's C bonded to H, 2 C and Zr, in eV", "methods_and_checks": ["Plane-wave PAW DFT in VASP 6.6.1, as the difference of total energies with and without a core hole, corrected on a surface for the hole's periodic images. Each functional takes the same structure, which r²SCAN+rVV10 in our DFT code relaxed, mostly from a learned potential's proposal. Each element's binding energies are tied to one measured line, so the functionals' agreement on their size shows little, and it's their changes between members that test them. The runs have a frozen core, and on our test molecules r²SCAN's 2p shifts of Al, Si, P and S were on average 6 to 7% larger than all-electron PySCF's, by up to 0.6 eV, and some metals' were off by as large a share or more. A small shift whose initial- and final-state parts nearly cancel can be off by a larger one. A member with unlike atoms of an element gives the sort that its note names. Unless the quantity names an element, that atom can be of another element from one member to the next, as the one that binds comes first. Outside metals each face has its own zero, its vacuum level, so a change of binding energy between faces includes that of their potentials, and spectra wouldn't show it as it stands. Members can differ in their site and coverage, and their own records have the known errors."], "members": [{"member": "α-cristobalite SiO₂(101) with 4.9 single silanols per nm²", "note": "1s of C in C11H24N3Zr, bonded to H, 2 C and Zr; counted from free ZrCp(NMe2)3's C bonded to H, 2 C and Zr; its sort is unchecked against measurements", "r²SCAN": 0.54, "HSE06": 0.54, "PBEsol": 0.5}, {"member": "hydroxylated anatase TiO₂(001), with 4.7 terminal OH per nm²", "note": "1s of C in C11H24N3Zr, bonded to H, 2 C and Zr; counted from free ZrCp(NMe2)3's C bonded to H, 2 C and Zr; its sort is unchecked against measurements", "r²SCAN": -0.12, "HSE06": -0.13, "PBEsol": -0.13}], "agreement": {"margin": 0.1, "all methods": {"on_each_member's_sign": {"agree": 2, "disagree": 0}, "on_each_pair's_order": {"agree": 1, "disagree": 0}}, "HSE06 against r²SCAN": {"on_each_member's_sign": {"agree": 2, "disagree": 0}, "on_each_pair's_order": {"agree": 1, "disagree": 0}, "mean_difference": -0.005, "mean_absolute_difference_as_percent_of_the_mean_size": 1.5, "mean_absolute_difference_in_changes_between_members_as_percent_of_their_mean_size": 1.5}, "PBEsol against r²SCAN": {"on_each_member's_sign": {"agree": 2, "disagree": 0}, "on_each_pair's_order": {"agree": 1, "disagree": 0}, "mean_difference": -0.025, "mean_absolute_difference_as_percent_of_the_mean_size": 7.6, "mean_absolute_difference_in_changes_between_members_as_percent_of_their_mean_size": 4.5}}}, {"quantity": "shift from the substrate's own line, of a surface atom that the species has changed, in eV", "methods_and_checks": ["Plane-wave PAW DFT in VASP 6.6.1, as the difference of total energies with and without a core hole, corrected on a surface for the hole's periodic images. Each functional takes the same structure, which r²SCAN+rVV10 in our DFT code relaxed, mostly from a learned potential's proposal. Each element's binding energies are tied to one measured line, so the functionals' agreement on their size shows little, and it's their changes between members that test them. The runs have a frozen core, and on our test molecules r²SCAN's 2p shifts of Al, Si, P and S were on average 6 to 7% larger than all-electron PySCF's, by up to 0.6 eV, and some metals' were off by as large a share or more. A small shift whose initial- and final-state parts nearly cancel can be off by a larger one. A member with unlike atoms of an element gives the sort that its note names. Unless the quantity names an element, that atom can be of another element from one member to the next, as the one that binds comes first. Outside metals each face has its own zero, its vacuum level, so a change of binding energy between faces includes that of their potentials, and spectra wouldn't show it as it stands. Members can differ in their site and coverage, and their own records have the known errors."], "members": [{"member": "α-cristobalite SiO₂(101) with 4.9 single silanols per nm²", "note": "1s of surface O bonded to Si, and to Zr of the species; its sort is unchecked against measurements", "r²SCAN": -1.84, "HSE06": -1.86, "PBEsol": -1.76}, {"member": "hydroxylated anatase TiO₂(001), with 4.7 terminal OH per nm²", "note": "1s of surface O bonded to Ti, and to Zr of the species; its sort is unchecked against measurements", "r²SCAN": -0.47, "HSE06": -0.52, "PBEsol": -0.39}], "agreement": {"margin": 0.1, "all methods": {"on_each_member's_sign": {"agree": 2, "disagree": 0}, "on_each_pair's_order": {"agree": 1, "disagree": 0}}, "HSE06 against r²SCAN": {"on_each_member's_sign": {"agree": 2, "disagree": 0}, "on_each_pair's_order": {"agree": 1, "disagree": 0}, "mean_difference": -0.035, "mean_absolute_difference_as_percent_of_the_mean_size": 3.0, "mean_absolute_difference_in_changes_between_members_as_percent_of_their_mean_size": 2.2}, "PBEsol against r²SCAN": {"on_each_member's_sign": {"agree": 2, "disagree": 0}, "on_each_pair's_order": {"agree": 1, "disagree": 0}, "mean_difference": 0.08, "mean_absolute_difference_as_percent_of_the_mean_size": 6.9, "mean_absolute_difference_in_changes_between_members_as_percent_of_their_mean_size": 0.0}}}]}